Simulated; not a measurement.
{"formula": "Zr9Mo4Co", "space_group": "P6_3/mmc", "property": "electric field gradients and quadrupole couplings", "method": {"name": "r²SCAN", "program": "dft", "known_error": "In our tests on 74 crystals, 83 quadrupole couplings of various elements lay typically 10% from the measured ones, and within 25% four times in five, though small ones can be far off."}, "notes": ["The gradients are for atoms at rest. Vzz is the tensor's principal value of largest size. A coupling is the size of eQVzz/h, for the isotope's tabulated quadrupole moment Q (Stone, IAEA, INDC(NDS)-0833, 2021). A site's number counts its element's sites in the structure's order.", "The remaining notes are on the crystal's structure and ground state.", "r²SCAN puts the magnetic metals Cr, Fe and Co too low in energy beside many of their compounds, so one that has been made can seem unstable, most of all where that element is among its competing phases."], "caution": "Some of these results are doubtful; see the notes after them.", "values": {"sites": {"Zr1": {"Vzz_1e21_V_per_m2": -7.72, "asymmetry": 0.6, "isotope": "91Zr", "quadrupole_coupling_size_MHz": 32.8, "highest_NQR_line_MHz": 9.28}, "Zr2": {"Vzz_1e21_V_per_m2": -4.04, "asymmetry": 0.46, "isotope": "91Zr", "quadrupole_coupling_size_MHz": 17.2, "highest_NQR_line_MHz": 4.96}, "Mo1": {"Vzz_1e21_V_per_m2": 8.89, "asymmetry": 0.0, "isotope": "95Mo", "quadrupole_coupling_size_MHz": 4.73, "highest_NQR_line_MHz": 1.42}, "Mo2": {"Vzz_1e21_V_per_m2": 4.34, "asymmetry": 0.92, "isotope": "95Mo", "quadrupole_coupling_size_MHz": 2.31, "highest_NQR_line_MHz": 0.619}, "Co": {"Vzz_1e21_V_per_m2": 6.77, "asymmetry": 0.0, "Vzz_axis": "along c", "isotope": "59Co", "quadrupole_coupling_size_MHz": 68.7, "highest_NQR_line_MHz": 14.7}}}, "structure": {"cell": {"a": 8.804, "c": 8.382}, "sites": [["Zr", "6h", 0.5425, 0.085, 0.25], ["Zr", "12k", 0.2012, 0.4024, 0.0589], ["Mo", "2a", 0, 0, 0], ["Mo", "6h", 0.8902, 0.7804, 0.25], ["Co", "2c", "1/3", "2/3", 0.25]], "relaxed_in": "r²SCAN", "starting_structure": "a calculated one from the Materials Project"}, "ground_state": {"method": "r²SCAN", "program": "dft", "energy_above_hull_meV_per_atom": 6, "magnetic_order": "none"}, "notes_on_the_results": {"notes": ["By Löwdin's projections, Co's d orbitals hold 7.94 electrons, and dxy + dx²−y² − (dxz + dyz)/2 − dz² is −0.05, with z along the axis of Vzz. These counts move charge from anions to cations, so they compare only between sites with like neighbours, and to about 0.03 electron. A positive imbalance makes Vzz more positive, but uneven p orbitals, which aren't counted, often outweigh it.", "At Zr1, Zr2, Mo1 and Mo2, a coarser mesh of k-points may change the gradient by up to a quarter, or by 0.04 × 10²¹ V/m² where it is small.", "Where the asymmetry is near 1, Vzz's sign and axis say little."]}, "run_times": {"this_property": ["r²SCAN single point with electric field gradients, 2 runs (28 atoms): 16 s (5×5×5 k-mesh) and 30 s (6×6×6 k-mesh) on 16 vCPUs (AMD EPYC).", "r²SCAN single point (28 atoms, 6×6×6 k-mesh): 38 s on 16 vCPUs (AMD EPYC).", "Together these used 22 vCPU-minutes."]}}